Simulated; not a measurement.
{"formula": "Na2MnAuBr6", "space_group": "P1", "property": "orbital make-up of the electronic states", "method": {"name": "r²SCAN+U+rVV10 (U = 1.7 eV on Mn), with Löwdin's projections of the states", "program": "our DFT code", "known_error": "In our tests on eleven compounds of Cr to Ni, VASP's U, which acts on other orbitals than our DFT code's, gave the d states 1 to 9 points more of the valence edge, in one made the lowest empty state another band's, and moved the d states' centre up by up to 0.4 eV and the anion's p down by up to 0.6 in the five where those were compared, while another choice of orbitals often changes a share by 10 to 60% of itself."}, "notes": ["Our DFT code projects the states on free atoms' orbitals, made orthogonal by Löwdin's method, and our own script averages over energy, so counts and shares are approximate.", "A shell's centre is the mean energy of the middle 80% of its filled states, over all its element's atoms, and its marks are the means around their 10% and 90% points. Its count includes its share of the bonds, so a formally empty shell has one too.", "Energies are from the valence-band top, and states are counted down to −12 eV, or −17 for Br 4p. A shell may have gaps between its marks, so its centre is a mean and needn't be a level. Weight in a distant band can pull a mark far out, and the centre too.", "The U lowers the filled states of the shell that it acts on and raises the empty ones, so these figures depend on its size.", "The shares of the highest filled and the lowest empty state are means over any states that are degenerate with them. Those within 0.3 eV can differ, since a flatter band nearby can outweigh that state.", "The rest of the states lies in shells that aren't named, such as most elements' outer s, or in no orbital, as between the atoms. Most metals' empty p shells aren't projected on, so their neighbours' counts and shares take in part of that weight.", "These states are calculated without spin–orbit coupling, which would split Au 5d and Br 4p, and could mix or swap the make-up of the band edges.", "The remaining notes are on the crystal's structure and ground state.", "In our tests on five chlorides and bromides, the gap in r²SCAN with a U was up to 1.5 eV too narrow.", "r²SCAN+U+rVV10 can choose the wrong magnetic order, or give one to a crystal that really has none."], "caution": "The crystal's structure or ground state is in some doubt; see the notes after the results.", "values": {"filled_shells": {"Mn 3d": {"electrons_per_atom": 5.2, "centre_eV": -3.91, "lower_mark_eV": -4.5, "upper_mark_eV": -1.7}, "Au 5d": {"electrons_per_atom": 9.6, "centre_eV": -2.19, "lower_mark_eV": -4.2, "upper_mark_eV": -0.7}, "Br 4p": {"electrons_per_atom": 5.5, "centre_eV": -2.09, "lower_mark_eV": -4.1, "upper_mark_eV": -0.7}}, "shares_within_0.3_eV_of_the_valence_band_top_percent": {"Br 4p": 64, "Au 5d": 22, "Mn 3d": 5, "the rest": 8}, "shares_within_0.3_eV_of_the_conduction_band_bottom_percent": {"Br 4p": 69, "Mn 3d": 19, "Au 5d": 9, "the rest": 3}, "shares_of_the_highest_filled_state_percent": {"Br 4p": 60, "Au 5d": 29, "Mn 3d": 3, "the rest": 8}, "shares_of_the_lowest_empty_state_percent": {"Br 4p": 70, "Mn 3d": 23, "Au 5d": 5, "the rest": 2}, "other_spins_edge_below_the_valence_band_top_eV": 0.11, "other_spins_edge_above_the_conduction_band_bottom_eV": 3.01, "top_and_bottom_have_opposite_spins": false}, "structure": {"cell": {"a": 7.082, "b": 6.935, "c": 7.221, "alpha": 65.2, "beta": 63.85, "gamma": 65.12}, "sites": [["Na", "1a", 0, 0, 0], ["Na", "1a", 0.4255, 0.4837, 0.5896], ["Mn", "1a", 0.6549, 0.6854, 0.9433], ["Au", "1a", 0.2316, 0.1313, 0.2422], ["Br", "1a", 0.3172, 0.5576, 0.191], ["Br", "1a", 0.4206, 0.0392, 0.7316], ["Br", "1a", 0.5938, 0.8704, 0.2356], ["Br", "1a", 0.7771, 0.4243, 0.7296], ["Br", "1a", 0.854, 0.306, 0.2478], ["Br", "1a", 1.0007, 0.7973, 0.7222]], "relaxed_in": "r²SCAN+U+rVV10 (U = 1.7 eV on Mn)", "starting_structure": "a calculated one from the Alexandria database"}, "ground_state": {"method": "r²SCAN+U+rVV10", "program": "our DFT code", "energy_above_hull_meV_per_atom": 123, "magnetic_order": "ferromagnetic"}, "notes_on_the_results": {"notes": ["The remaining notes are on the crystal's structure and ground state.", "The crystal's relaxation moved far from the starting structure.", "The electrons with a U may settle in several states, and this is the lowest that a search found in this cell."]}, "run_times": {"this_property": ["Our DFT code, r²SCAN+U+rVV10 single point with density of states (10 atoms, 5×5×5 k-mesh, 9×9×9 k-mesh for the density of states, spin-polarised): 4.0 min on 16 vCPUs (Intel Xeon)."]}}